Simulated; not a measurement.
{"formula": "Cs2IBr7", "space_group": "I4/mmm", "property": "band gap", "method": {"name": "HSE06, without phonons or spin–orbit coupling, but for the values that name the coupling", "program": "dft", "known_error": "In our tests on 150 semiconductors to which it gave 1 to 4 eV, HSE06 missed the measured gap by 0.3 eV on average, and was up to about 1 eV too narrow in ionic ones."}, "notes": ["HSE06's band edges were sought on its k-mesh, at points where the ground state's bands lie at or near their edges, and where its own levels pointed to a narrower gap. So a place that symmetry doesn't fix is usually taken from those bands, and is only rough.", "The change that spin–orbit coupling makes to the gap is from HSE06 made self-consistent with it.", "In our tests on 16 gaps under 4 eV, HSE06 with the coupling was 0.2 eV narrower than measured on average, and it can be 1 eV narrower in an ionic crystal.", "Coordinates of k are in the reciprocal axes of the conventional cell."], "values": {"band_gap_eV": 2.31, "gap_type": "direct", "valence_top_at": "near k = (0.5, 0, 0.37)", "conduction_bottom_at": "near k = (0.5, 0, 0.37)", "least_direct_gap_eV": 2.31, "band_gap_with_spin_orbit_eV": 2.14, "least_direct_gap_with_spin_orbit_eV": 2.14}, "structure": {"cell": {"a": 8.298, "c": 11.741}, "sites": [["Cs", "4d", 0, 0.5, 0.25], ["I", "2a", 0, 0, 0], ["Br", "2b", 0, 0, 0.5], ["Br", "4e", 0, 0, 0.2826], ["Br", "8h", 0.2295, 0.2295, 0]], "relaxed_in": "r²SCAN+rVV10", "starting_structure": "a calculated one from the Alexandria database"}, "ground_state": {"method": "r²SCAN+rVV10", "program": "dft", "energy_above_hull_meV_per_atom": 50, "band_gap_eV": 1.82, "band_gap_with_spin_orbit_eV": 1.65, "magnetic_order": "none"}, "run_times": {"this_property": ["HSE06 single point with band energies, 2 runs (10 atoms, bands at 3 k-points): 8 s (2×2×2 k-mesh) and 25 s (3×3×3 k-mesh) on 16 vCPUs (Intel Xeon).", "HSE06+SOC single point with band energies (10 atoms, 2×2×2 k-mesh, bands at 3 k-points): 77 s on 16 vCPUs (Intel Xeon).", "Together these used 29 vCPU-minutes."]}}